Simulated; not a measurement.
{"series": "Knocking W, kicked with any ligands of its own, off bare W(110), along the normal, after a modification (18 in the cell, or 21.2 per nm²)", "what_changes": "the modifier, and with it the site", "about": "These values are gathered from the members' own records, and the series may have further members that aren't given here. A pair of members is compared in the methods that have both. The methods disagree on it if two put it in opposite orders, each by more than any stated margin, and it's otherwise too close to tell if one is within that margin. Signs are counted likewise. A percentage is null where the mean size is within the margin. Agreement between methods doesn't show that they're right.", "quantities": [{"quantity": "the least kick that takes it off, in eV", "methods_and_checks": ["Molecular dynamics in r²SCAN in VASP, on few k-points, with each threshold found to within 3%. Where surfaces are compared, each has one site, chosen for its few bonds to the host, and beside a foreign atom if any is. It needn't be the easiest site. A group's atoms all get the same velocity, and the threshold for a recoil of just one of them could be quite different. A sample was searched again in other functionals. Three thresholds in r²SCAN were checked against electron-beam damage. A threshold's largest part is the energy to free an atom, which was checked by 24 elements' cohesive energies, without zero-point or spin–orbit terms. In r²SCAN those are a mean of 0.36 eV (6%) off, and the differences between elements 0.51 eV (25%), of which 94% have the right sign. The three thresholds meet the marks that were set beforehand, but those differences miss theirs, of 20%, so a comparison between elemental solids is rough."], "members": [{"member": "added F: WF₅ from atom 33, with 1 bond to F", "note": "WF₆ leaves. Its own record lists doubts.", "r²SCAN": 0.439}, {"member": "added H: W from atom 38, with 14 bonds to H and W", "note": "WH₄ leaves.", "r²SCAN": 10.5}, {"member": "added O: WO from atom 56, with 9 bonds to O and W", "note": "WO₃ leaves.", "r²SCAN": 11.7}]}, {"quantity": "the frozen removal energy, in eV", "methods_and_checks": ["In VASP, on few k-points. The energy to take the kicked atoms far away with every atom frozen, theirs and the slab's, as single points on the r²SCAN structure. The slab and the free atoms are each neutral, and each the lowest that a few starting spins led to. The other methods start from r²SCAN's electronic states, and only rVV10 has long-range dispersion. Nothing relaxes, so it's more than a desorption energy. It can't be measured."], "members": [{"member": "added F: WF₅ from atom 33, with 1 bond to F", "note": "Its own record lists doubts.", "r²SCAN": 3.02, "r²SCAN+rVV10": 3.4, "PBEsol": 3.01, "RPBE": 2.3}, {"member": "added H: W from atom 38, with 14 bonds to H and W", "r²SCAN": 11.85, "r²SCAN+rVV10": 12.24, "PBEsol": 13.11, "RPBE": 11.11}, {"member": "added O: WO from atom 56, with 9 bonds to O and W", "r²SCAN": 13.65, "r²SCAN+rVV10": 13.98, "PBEsol": 13.73, "RPBE": 11.72}], "agreement": {"margin": 0.1, "all methods": {"on_each_member's_sign": {"agree": 3, "disagree": 0}, "on_each_pair's_order": {"agree": 3, "disagree": 0}}, "r²SCAN+rVV10 against r²SCAN": {"on_each_member's_sign": {"agree": 3, "disagree": 0}, "on_each_pair's_order": {"agree": 3, "disagree": 0}, "mean_difference": 0.367, "mean_absolute_difference_as_percent_of_the_mean_size": 3.9, "mean_absolute_difference_in_changes_between_members_as_percent_of_their_mean_size": 0.6}, "PBEsol against r²SCAN": {"on_each_member's_sign": {"agree": 3, "disagree": 0}, "on_each_pair's_order": {"agree": 3, "disagree": 0}, "mean_difference": 0.443, "mean_absolute_difference_as_percent_of_the_mean_size": 4.7, "mean_absolute_difference_in_changes_between_members_as_percent_of_their_mean_size": 11.9}, "RPBE against r²SCAN": {"on_each_member's_sign": {"agree": 3, "disagree": 0}, "on_each_pair's_order": {"agree": 3, "disagree": 0}, "mean_difference": -1.13, "mean_absolute_difference_as_percent_of_the_mean_size": 11.9, "mean_absolute_difference_in_changes_between_members_as_percent_of_their_mean_size": 11.4}}}]}